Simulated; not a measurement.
{"formula": "Cd2As2O7", "space_group": "C2/m", "property": "orbital make-up of the electronic states", "method": {"name": "r²SCAN, with Löwdin's projections of the states", "program": "our DFT code", "known_error": "In our tests on 61 crystals, our DFT code and VASP agreed within 0.05 eV on a centre and 1 point on a share nine times in ten, but another choice of orbitals often changes a share by 10 to 60% of itself, and typically moves a centre by 0.1 eV, or by 0.3 for an early metal's d and 0.7 for a metal's p."}, "notes": ["Our DFT code projects the states on free atoms' orbitals, made orthogonal by Löwdin's method, and our own script averages over energy, so counts and shares are approximate.", "A shell's centre is the mean energy of the middle 80% of its filled states, over all its element's atoms, and its marks are the means around their 10% and 90% points. Its count includes its share of the bonds, so a formally empty shell has one too.", "What a shell has below the lowest energy that is counted, as in the 2s bands of N, O and F, is left out, so its count can be short.", "In our tests against measurement (in arXiv:1505.05245 and arXiv:2007.11150), r²SCAN put the d states of Zn and Cd 1.6 to 3.2 eV too high.", "Energies are from the valence-band top, and states are counted down to −12 eV, or −17 for Cd 4d and As 4s. A shell may have gaps between its marks, so its centre is a mean and needn't be a level. Weight in a distant band can pull a mark far out, and the centre too.", "The shares of the highest filled and the lowest empty state are means over any states that are degenerate with them. Those within 0.3 eV can differ, since a flatter band nearby can outweigh that state.", "The remaining notes are on the crystal's structure and ground state.", "A real form can lie above another if it is made at high pressure or temperature. DFT can also misrank two forms, as r²SCAN puts rutile above anatase, and hcp Co above bcc.", "The gap in r²SCAN is typically 20 to 30% too narrow, by our tests."], "caution": "Some of these results are doubtful; see the notes after them.", "values": {"filled_shells": {"Cd 4d": {"electrons_per_atom": 9.9, "centre_eV": -5.83, "lower_mark_eV": -6.6, "upper_mark_eV": -3.8}, "As 4s": {"electrons_per_atom": 0.5, "centre_eV": -8.72, "lower_mark_eV": -10.3, "upper_mark_eV": -4.9}, "As 4p": {"electrons_per_atom": 1.2, "centre_eV": -4.83, "lower_mark_eV": -7.8, "upper_mark_eV": -2.2}, "O 2p": {"electrons_per_atom": 5.1, "centre_eV": -2.46, "lower_mark_eV": -6.5, "upper_mark_eV": -0.5}}, "shares_within_0.3_eV_of_the_valence_band_top_percent": {"O 2p": 89, "Cd 4d": 10, "the rest": 1}, "shares_within_0.3_eV_of_the_conduction_band_bottom_percent": {"As 4s": 20, "O 2p": 10, "the rest": 70}, "shares_of_the_highest_filled_state_percent": {"O 2p": 88, "Cd 4d": 11, "the rest": 1}, "shares_of_the_lowest_empty_state_percent": {"As 4s": 20, "O 2p": 6, "the rest": 73}}, "structure": {"cell": {"a": 7, "b": 9.067, "c": 4.871, "beta": 101.73}, "sites": [["Cd", "4g", 0, 0.3039, 0], ["As", "4i", 0.227, 0, 0.41], ["O", "2c", 0, 0, 0.5], ["O", "4i", 0.3853, 0, 0.7168], ["O", "8j", 0.2355, 0.1544, 0.2236]], "relaxed_in": "r²SCAN", "starting_structure": "a measured one from the Crystallography Open Database"}, "ground_state": {"method": "r²SCAN", "program": "our DFT code", "energy_above_hull_meV_per_atom": 7, "magnetic_order": "none"}, "notes_on_the_results": {"notes": ["The rest of the states lies in shells that aren't named, such as most elements' outer s, or in no orbital, as between the atoms. At the conduction-band bottom it is so large that the named shells are a poor description. Most metals' empty p shells aren't projected on, so their neighbours' counts and shares take in part of that weight.", "The remaining notes are on the crystal's structure and ground state.", "The crystal lies 7 meV per atom above another structure of this formula, one built by analogy with a form of Cd₂V₂O₇, in space group P-1."]}, "run_times": {"this_property": ["Our DFT code, r²SCAN single point with density of states (11 atoms, 150 k-points, 1,200-point k-mesh for the density of states): 17 s on 16 vCPUs (AMD EPYC)."]}}